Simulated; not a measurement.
{"formula": "CuBSe2", "space_group": "Pna2_1", "property": "point defect", "of": {"defect": "Si on B's site"}, "method": {"name": "DD-RSH-CAM supercell at one k-point, with the atoms held where r²SCAN left them after a search in PBEsol, and corrected for its size", "program": "VASP 6.6.1, with our DFT code for the band gap and the permittivities, and pydefect 0.10.1 for the correction", "known_error": "Seventeen donors' levels were 0.19 eV from measured ones on average, but the six deeper than 0.1 eV were 0.4 off and the worst 1.7."}, "notes": ["Charges from +1 to −1 were calculated, in a supercell of 64 atoms whose images lie 11.3 Å apart. There, at one mean-value k-point, away from Γ, VASP relaxed twelve defect structures with PBEsol, and then, with r²SCAN, the best at each charge that the defect held. A relaxation stops, often at its first step in the second functional, once it is predicted to gain under 4 meV more in the first or 8 meV in the second, and that gain is counted. One that runs out of steps may have up to 50 meV left. The size correction (after Kumagai and Oba) uses a static permittivity of 9.3 to 9.8 by axis.", "Only the nearest neighbours are listed, so longer bonds may be left out.", "The remaining notes are on the crystal's structure and ground state.", "r²SCAN puts Cu's and Ag's filled d levels too high, so such a compound's gap is typically 0.6 to 1.1 eV too narrow, and can close."], "caution": "Some of these results are doubtful; see the notes after them.", "values": {"host_band_gap_eV": 2.87, "stable_charges": [1, -1], "transition_levels": [{"charges": "+1/-1", "above_valence_band_eV": 1.66, "below_conduction_band_eV": 1.21}]}, "structure": {"cell": {"a": 6.137, "b": 7.381, "c": 5.986}, "sites": [["Cu", "4a", 0.0876, 0.1257, 0], ["B", "4a", 0.0647, 0.6266, 0.0084], ["Se", "4a", 0.0577, 0.6044, 0.6558], ["Se", "4a", 0.1072, 0.144, 0.607]], "relaxed_in": "r²SCAN", "starting_structure": "a calculated one from the Alexandria database"}, "ground_state": {"method": "r²SCAN", "program": "our DFT code", "energy_above_hull_meV_per_atom": 44, "magnetic_order": "none"}, "notes_on_the_results": {"notes": ["VASP then ran DD-RSH-CAM on three of the defect's structures and on the perfect cell, with the atoms held. Those are the states that were stable in r²SCAN or might become so, and the hybrid hasn't tested any other charge. The valence-band top is the perfect cell's highest level, moved by r²SCAN's step from its k-point to the true top, and the gap of 2.9 eV is DD-RSH-CAM's by our DFT code. DD-RSH-CAM's share of exact exchange falls from 100% at short range to 12% at long range, which is the inverse of the crystal's electronic permittivity, and is half way between at 0.4 Å. In our tests DD-RSH-CAM gives Cu₂O its measured gap, but makes those of CuCl, CuBr and CuI 0.5 to 0.8 eV too wide.", "As the Fermi level rises through the gap, the defect's charge goes from +1 to −1. (+1/−1) lies 1.66 eV above the valence-band top and 1.21 eV below the conduction-band bottom. It takes more than one electron at once (negative U), and there the charge 0 lies 0.35 eV higher.", "Counting from the valence-band top, the study from r²SCAN's energies, in HSE06's gap of 2.6 eV, has (+1/−1) at 1.41 eV. That puts (+1/−1) 1.19 eV below HSE06's conduction-band bottom.", "At a charge of +1, it has 4 Se at 2.24 to 2.29 Å, where B had 4 Se at 2.06 to 2.12 Å. At a charge of −1, it has 1 Cu at 2.20 Å and 3 Se at 2.27 to 2.37 Å, where B had 4 Se at 2.06 to 2.12 Å (of which 1 Se is now 3.49 Å away), and lies 1.3 Å off the site, and one Se atom has moved 0.9 Å off its site.", "Another form of this crystal is 2 meV per atom lower, so this one may be unstable to a distortion that this supercell can't hold."]}, "run_times": {"this_property": ["Our DFT code, r²SCAN DFPT permittivity and Born charges with their ground state (16 atoms, 72 k-points, further k-points of its own for the field's response): 61 s on 16 vCPUs (AMD EPYC).", "Our DFT code, RPA@r²SCAN dielectric matrix at one q-point with its ground state (16 atoms, 2 k-points, 1,131 empty bands, 150 eV screening cutoff): 30 s on 16 vCPUs (AMD EPYC).", "Our DFT code, DD-RSH-CAM single point (16 atoms, 32 k-points): 1.9 min on 16 vCPUs (AMD EPYC).", "Our DFT code, DD-RSH-CAM's screened stand-in single point with band energies (16 atoms, 32 k-points, bands at 4 k-points): 2.7 min on 16 vCPUs (AMD EPYC).", "Our DFT code, r²SCAN single point (16 atoms, 36 k-points): 13 s on 4 vCPUs (AMD EPYC).", "Our DFT code, HSE06 single point with band energies (16 atoms, 32 k-points, bands at 4 k-points): 2.3 min on 16 vCPUs (AMD EPYC).", "Our DFT code, r²SCAN single point with band energies (16 atoms, 64 k-points, bands at 4 k-points): 21 s on 4 vCPUs (AMD EPYC).", "Our DFT code, r²SCAN DFPT Γ-point phonons, permittivity and Born charges with their ground state (16 atoms, 72 k-points, further k-points of its own for the field's response): 2.1 min on 16 vCPUs (AMD EPYC).", "pydefect, finite-size charge corrections, 13 runs: 2 to 3 s each on 4 vCPUs (AMD EPYC), summing to 28 s.", "Its runs, timed or not, include those on the perfect crystal, and the semilocal search for the defect's structures."]}}